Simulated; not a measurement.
{"material": "amorphous W₆₀B₂₀N₂₀", "nominal_atomic_percent": {"B": 20, "N": 20, "W": 60}, "how_its_cells_were_made": "The learned potential PET-MAD-S 1.6 cooled 6 melts of about 100 atoms (starting temperature 4500 K) at 120 K/ps, with its pressure corrected to DFT's, to 45% of their starting temperature, and then to 300 K in a few ps. VASP, in r²SCAN at one k-point, without spin, then relaxed each glass's atoms and volume at 0 K. Springs keep nitrogen atoms from pairing while a cell is hot, so a real melt might lose that nitrogen as gas. So fast a quench leaves more disorder than a real glass has, and the composition may really crystallise or unmix.", "cell": "Number 1 of 6. One cell's values scatter about the glass's.", "atoms_in_the_cell": {"B": 20, "N": 20, "W": 60}, "structure": {"method": "A learned potential's quench, relaxed in r²SCAN by VASP.", "cubic_cell_side_angstrom": 10.717, "positions_angstrom": {"B": [[7.16, 4.5, 5.67], [5.26, 4.79, 1.63], [2.63, 4.16, 9.97], [8.44, 1.12, 4.94], [10.43, 5.58, 8.12], [7.4, 4.72, 9.03], [6.34, 6.18, 8.72], [10.12, 6.51, 6.63], [4.01, 1.98, 6.49], [4.46, 5.23, 4.3], [0.99, 5.07, 10.35], [2.69, 4.4, 4.28], [10.23, 5.18, 3.59], [3.19, 0.29, 6.06], [5.05, 1.47, 2.11], [1.38, 5.47, 3.72], [4.51, 9.08, 8.59], [3.12, 5.04, 8.48], [3.5, 10.57, 9.02], [1.93, 4.44, 0.9]], "N": [[10.0, 0.06, 1.91], [3.81, 7.27, 1.44], [5.71, 9.76, 0.3], [1.55, 0.29, 0.63], [3.87, 10.06, 3.47], [7.34, 7.74, 5.78], [8.8, 2.18, 7.65], [1.33, 2.93, 6.45], [1.87, 8.36, 10.6], [10.21, 9.23, 4.28], [6.92, 7.42, 1.15], [9.29, 8.36, 1.87], [0.9, 8.46, 8.16], [1.43, 0.38, 3.68], [6.9, 1.43, 10.59], [10.16, 2.6, 0.29], [10.0, 10.35, 6.64], [1.07, 7.81, 2.52], [10.25, 9.05, 10.3], [6.84, 8.82, 3.28]], "W": [[10.3, 1.81, 6.23], [2.96, 8.4, 2.86], [2.8, 0.64, 2.16], [3.66, 9.22, 0.15], [5.85, 4.44, 7.4], [4.49, 3.2, 3.44], [8.62, 6.09, 5.1], [7.25, 5.51, 0.49], [9.58, 4.48, 10.03], [0.95, 10.16, 5.4], [8.05, 0.35, 7.12], [6.8, 9.92, 5.06], [9.93, 1.62, 9.18], [4.23, 9.0, 5.3], [5.14, 0.31, 7.46], [8.72, 1.17, 0.86], [4.29, 6.92, 7.81], [9.63, 9.36, 8.41], [8.87, 4.17, 7.23], [6.49, 2.97, 1.08], [5.61, 7.1, 2.65], [1.63, 6.55, 7.45], [5.73, 7.82, 10.08], [6.69, 4.67, 3.46], [3.88, 2.62, 8.73], [7.19, 1.62, 3.19], [2.94, 6.7, 5.04], [0.4, 7.35, 4.42], [3.23, 5.54, 2.38], [5.53, 10.0, 2.29], [3.7, 3.06, 0.95], [9.14, 8.56, 5.93], [0.28, 7.18, 9.79], [9.12, 3.7, 1.88], [0.46, 5.95, 1.65], [1.45, 2.16, 10.61], [10.34, 1.34, 3.49], [5.79, 6.49, 5.6], [1.25, 10.16, 9.53], [7.27, 10.33, 9.71], [4.68, 0.85, 4.54], [4.91, 0.95, 10.51], [2.85, 6.44, 10.42], [4.99, 4.83, 10.0], [8.71, 6.56, 2.54], [8.64, 9.77, 3.16], [1.15, 3.46, 2.81], [3.49, 4.22, 6.36], [0.45, 9.21, 1.34], [1.15, 3.86, 8.27], [8.48, 6.68, 8.47], [8.46, 8.17, 0.03], [1.94, 1.22, 7.69], [0.51, 4.66, 5.64], [6.53, 2.32, 5.7], [8.92, 3.46, 4.5], [2.65, 9.19, 7.35], [6.54, 8.58, 7.56], [7.08, 2.39, 8.77], [2.16, 2.0, 4.84]]}}, "density": {"method": "The volume that VASP's r²SCAN gave after the learned potential's quench.", "known_error": "Against 31 measured amorphous metals it was 3% high on average, and its root-mean-square error in a change was 9%.", "g_per_cm3": 15.5}, "resistivity": {"method": "Calculated by the Kubo–Greenwood formula, in r²SCAN without spin, by our plane-wave PAW DFT code, at 500 eV on a shifted 3×3×3 mesh. The formula's delta function is broadened to a half-width of 0.1 eV at 1/e of its height. The conductivity is averaged over the axes. The structure is VASP's relaxed one, with no thermal motion, so the temperature enters only by the Fermi function. Spin–orbit coupling, localisation beyond the cell, and a real sample's impurities, voids and surfaces are left out.", "known_error": "It narrowly missed our bar on 93 measured amorphous metals with under 40% of Mn, Fe and Co. It was about 10% low on average, and the root-mean-square error of the logarithm was 26% (32% among films), against 53% for one constant. By a split made afterwards, the 71 that are based on transition metals give 21% against 28%, with 83% of clearly different pairs in the right order, where our bar is 85%. All ten that measure over 300 µΩ cm came out at 0.4 to 0.7 of that. Only one of the 93 held nitrogen, and none was a boride or phosphide of an early transition metal.", "at_300_k_microohm_cm": 188.0, "at_other_broadenings_microohm_cm": {"0.05 eV": 188.0, "0.2 eV": 182.0, "0.4 eV": 171.0}, "notes_on_the_results": {"cautions": ["Among the checked alloys that were calculated at 100 to 200 µΩ cm, one constant did as well as this method (22%), so a small difference from another such alloy may not be real."]}}, "density_of_states": {"method": "Our sums over the same levels, in r²SCAN without spin, by our plane-wave PAW DFT code, each broadened by exp(−x²/s²) with s = 0.15 eV, and counting both spins.", "known_error": "It wasn't checked against measurements. A measured Sommerfeld coefficient is larger than the bare one, by the electrons' coupling to vibrations and spins.", "at_the_fermi_level_per_ev_and_atom": 0.41}, "run_times": ["r²SCAN ground state and Kubo–Greenwood sums in our DFT code (100 atoms): 140 s on 16 vCPUs (AMD EPYC)."]}